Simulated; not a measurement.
{"formula": "C16H10O10Zn2", "space_group": "P-1", "property": "one free layer's structure and bands, and the energy to peel it off the crystal", "method": {"name": "r²SCAN+rVV10, with HSE06 for the gap that is marked so", "program": "dft", "known_error": "In our tests its exfoliation energies lay within the wide scatter of measurements for three crystals and 35% under the one measurement for a fourth, the gaps of 11 monolayers were on average a fifth narrower than tunnelling spectra give on a substrate (which itself narrows them), and the ionisation energies of three dichalcogenides were within 0.15 eV of the usual values on a substrate, so that with the narrow gaps their affinities came out 0.4 to 0.6 eV too large, while wide-gap BN's ionisation energy was 1.5 eV too small. Those tests were all without HSE06."}, "notes": ["The layers touch through hydrogen atoms and may be held by hydrogen bonds, which hold none of the crystals in our tests.", "Here k is in the reciprocal vectors of the layer's cell.", "The layer's values leave out spin–orbit coupling.", "The shortest contact between the crystal's layers is H–O.", "The layer was relaxed with about 14 Å of vacuum between its images, keeping its symmetry, and wasn't tested for distortions or unstable vibrations. Its cell is converged to about 0.3% by its stress, with any steps made between relaxations in fixed cells.", "The space group and the ground state are the bulk crystal's, as are the sizes of the errors in the later notes, though their warnings about the method hold for the layer too.", "The remaining notes are on the crystal's structure and ground state.", "The gap in r²SCAN+rVV10 is typically 20 to 30% too narrow, by our tests."], "caution": "Some of these results are doubtful; see the notes after them.", "values": {"exfoliation_energy_meV_per_Å2": 39.5, "exfoliation_energy_meV_per_atom": 33, "exfoliation_energy_without_relaxing_the_layer_meV_per_Å2": 98.4, "layer_band_gap_eV": 2.78, "layer_gap_is_direct": true, "layer_valence_top_at": "k = (0.5, 0.5)", "layer_conduction_bottom_at": "k = (0.5, 0.5)", "layer_band_gap_hse06_eV": 3.45, "layer_ionisation_energy_eV": 6.46, "layer_electron_affinity_eV": 3.68, "layer_magnetic_order": "none", "layer_thickness_between_outermost_nuclei_Å": 11.32, "layer_strain_when_freed_percent": {"least": -6.1, "greatest": 4.0}, "layer_spacing_in_the_crystal_Å": 11.65, "shortest_contact_between_layers_Å": 1.66}, "structure": {"free_layer": {"layer_group_in_its_standard_setting": "p-1", "cell": {"a": 4.681, "b": 6.522, "gamma": 88.87}, "columns": ["element", "x", "y", "height_Å"], "atoms": [["Zn", 0.9871, 0.156, -4.198], ["Zn", 0.0129, 0.844, 4.198], ["H", 0.9151, 0.863, -5.51], ["H", 0.2524, 0.8852, -5.391], ["H", 0.1515, 0.2789, -1.712], ["H", 0.4388, 0.9936, -1.121], ["H", 0.8781, 0.1582, -0.523], ["H", 0.1219, 0.8418, 0.523], ["H", 0.5612, 0.0064, 1.121], ["H", 0.8485, 0.7211, 1.712], ["H", 0.7476, 0.1148, 5.391], ["H", 0.0849, 0.137, 5.51], ["C", 0.5187, 0.3855, -3.534], ["C", 0.6433, 0.8379, -3.376], ["C", 0.3901, 0.5239, -2.503], ["C", 0.4731, 0.7276, -2.349], ["C", 0.2067, 0.4379, -1.576], ["C", 0.3743, 0.8361, -1.24], ["C", 0.0996, 0.5475, -0.476], ["C", 0.1919, 0.7491, -0.319], ["C", 0.8081, 0.2509, 0.319], ["C", 0.9004, 0.4525, 0.476], ["C", 0.6257, 0.1639, 1.24], ["C", 0.7933, 0.5621, 1.576], ["C", 0.5269, 0.2724, 2.349], ["C", 0.6099, 0.4761, 2.503], ["C", 0.3567, 0.1621, 3.376], ["C", 0.4813, 0.6145, 3.534], ["O", 0.0744, 0.9565, -5.66], ["O", 0.5924, 0.8097, -4.59], ["O", 0.3804, 0.2394, -4.022], ["O", 0.7798, 0.4086, -3.816], ["O", 0.8254, 0.9633, -2.915], ["O", 0.1746, 0.0367, 2.915], ["O", 0.2202, 0.5914, 3.816], ["O", 0.6196, 0.7606, 4.022], ["O", 0.4076, 0.1903, 4.59], ["O", 0.9256, 0.0435, 5.66]], "relaxed_in": "r²SCAN+rVV10"}, "bulk_crystal": {"cell": {"a": 4.753, "b": 6.597, "c": 11.752, "alpha": 83.16, "beta": 86.19, "gamma": 85.34}, "sites": [["Zn", "2i", 0.0562, 0.2578, 0.1378], ["H", "2i", 0.0635, 0.7904, 0.0626], ["H", "2i", 0.1223, 0.1563, 0.4678], ["H", "2i", 0.1426, 0.7002, 0.6348], ["H", "2i", 0.2811, 0.2008, 0.9397], ["H", "2i", 0.4397, 0.9751, 0.6071], ["C", "2i", 0.0995, 0.4442, 0.5404], ["C", "2i", 0.1924, 0.2387, 0.5338], ["C", "2i", 0.2028, 0.5404, 0.6273], ["C", "2i", 0.3529, 0.8939, 0.2135], ["C", "2i", 0.375, 0.1352, 0.6117], ["C", "2i", 0.3839, 0.4373, 0.7062], ["C", "2i", 0.4721, 0.2309, 0.6992], ["C", "2i", 0.498, 0.4414, 0.2114], ["O", "2i", 0.0967, 0.2585, 0.9722], ["O", "2i", 0.1736, 0.0287, 0.25], ["O", "2i", 0.2376, 0.4748, 0.1965], ["O", "2i", 0.352, 0.6973, 0.8348], ["O", "2i", 0.3928, 0.8675, 0.1093]], "relaxed_in": "r²SCAN+rVV10", "starting_structure": "a measured one from the Crystallography Open Database"}}, "ground_state": {"method": "r²SCAN+rVV10", "program": "dft", "energy_above_hull_meV_per_atom": 158, "magnetic_order": "none"}, "notes_on_the_results": {"notes": ["The layer changes its shape when it's freed, with atoms moving by up to 1.9 Å.", "Where the edges lie is less sure than the gap, since other valleys may come close.", "In HSE06, by the DFT code, at the same positions and without spin–orbit coupling, the layer's gap is 3.45 eV, direct or nearly so. The crystal's gap in HSE06 is 3.52 eV."]}, "run_times": {"this_property": ["r²SCAN+rVV10 single point, 14 runs (38 atoms): from 9 s to 15 s (both of those: 60 k-points) on 16 vCPUs (AMD EPYC), summing to 2.8 min.", "r²SCAN+rVV10 relaxation in a fixed cell, 11 runs (38 atoms): from 12 s (20 k-points, cell with vacuum, 4 steps) to 39 s (60 k-points, 11 steps) on 16 vCPUs (AMD EPYC), summing to 4.8 min.", "r²SCAN+rVV10 single point with band energies, 2 runs (38 atoms, 20 k-points, cell with vacuum): 12 s (bands at 14 k-points) and 37 s (bands at 67 k-points) on 16 vCPUs (AMD EPYC).", "HSE06 single point with band energies (38 atoms, 12 k-points, bands at 1 k-point, cell with vacuum): 30 s on 32 vCPUs (AMD EPYC).", "HSE06 single point with band energies (38 atoms, 30 k-points, bands at 2 k-points): 40 s on 16 vCPUs (AMD EPYC).", "Together these used 2.7 vCPU-hours."]}}